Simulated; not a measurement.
{"series": "Core levels after adsorption of ammonia and the methylamines on Si(100)-(2×1), with one OH and one H on each dimer, and every OH on the same side of the row", "what_changes": "the number of methyl groups", "about": "These values are gathered from the members' own records, and the series may have further members that aren't given here. A pair of members is compared in the methods that have both. The methods disagree on it if two put it in opposite orders, each by more than any stated margin, and it's otherwise too close to tell if one is within that margin. Signs are counted likewise. A percentage is null where the mean size is within the margin. Agreement between methods doesn't show that they're right.", "quantities": [{"quantity": "N 1s binding energy from the clean face's vacuum level, in eV", "methods_and_checks": ["Plane-wave PAW DFT in VASP 6.6.1, as the difference of total energies with and without a core hole, corrected on a surface for the hole's periodic images. Each functional takes the same structure, which r²SCAN+rVV10 in our DFT code relaxed, mostly from a learned potential's proposal. Each element's binding energies are tied to one measured line, so the functionals' agreement on their size shows little, and it's their changes between members that test them. The runs have a frozen core, and on our test molecules r²SCAN's 2p shifts of Al, Si, P and S were on average 6 to 7% larger than all-electron PySCF's, by up to 0.6 eV, and some metals' were off by as large a share or more. A small shift whose initial- and final-state parts nearly cancel can be off by a larger one. A member with unlike atoms of an element gives the sort that its note names. Unless the quantity names an element, that atom can be of another element from one member to the next, as the one that binds comes first. Outside metals each face has its own zero, its vacuum level, so a change of binding energy between faces includes that of their potentials, and spectra wouldn't show it as it stands. Members can differ in their site and coverage, and their own records have the known errors."], "members": [{"member": "NH3", "note": "1s of N in NH3 (which has no bond to the surface), bonded to 3 H", "r²SCAN": 404.19, "HSE06": 404.2, "PBEsol": 404.12}, {"member": "HNMe2", "note": "1s of N in HNMe2 (which has no bond to the surface), bonded to H and 2 C", "r²SCAN": 404.22, "HSE06": 404.25, "PBEsol": 404.3}, {"member": "NMe3", "note": "1s of N in NMe3 (which has no bond to the surface), bonded to 3 C", "r²SCAN": 404.53, "HSE06": 404.57, "PBEsol": 404.67}], "agreement": {"margin": 0.1, "all methods": {"on_each_member's_sign": {"agree": 3, "disagree": 0}, "on_each_pair's_order": {"agree": 2, "disagree": 0, "too_close_to_tell": 1}}, "HSE06 against r²SCAN": {"on_each_member's_sign": {"agree": 3, "disagree": 0}, "on_each_pair's_order": {"agree": 2, "disagree": 0, "too_close_to_tell": 1}, "mean_difference": 0.0267, "mean_absolute_difference_as_percent_of_the_mean_size": 0.0, "mean_absolute_difference_in_changes_between_members_as_percent_of_their_mean_size": 8.8}, "PBEsol against r²SCAN": {"on_each_member's_sign": {"agree": 3, "disagree": 0}, "on_each_pair's_order": {"agree": 2, "disagree": 0, "too_close_to_tell": 1}, "mean_difference": 0.05, "mean_absolute_difference_as_percent_of_the_mean_size": 0.0, "mean_absolute_difference_in_changes_between_members_as_percent_of_their_mean_size": 61.8}}}, {"quantity": "shift of the named atom's line from the free molecule's, in eV", "methods_and_checks": ["Plane-wave PAW DFT in VASP 6.6.1, as the difference of total energies with and without a core hole, corrected on a surface for the hole's periodic images. Each functional takes the same structure, which r²SCAN+rVV10 in our DFT code relaxed, mostly from a learned potential's proposal. Each element's binding energies are tied to one measured line, so the functionals' agreement on their size shows little, and it's their changes between members that test them. The runs have a frozen core, and on our test molecules r²SCAN's 2p shifts of Al, Si, P and S were on average 6 to 7% larger than all-electron PySCF's, by up to 0.6 eV, and some metals' were off by as large a share or more. A small shift whose initial- and final-state parts nearly cancel can be off by a larger one. A member with unlike atoms of an element gives the sort that its note names. Unless the quantity names an element, that atom can be of another element from one member to the next, as the one that binds comes first. Outside metals each face has its own zero, its vacuum level, so a change of binding energy between faces includes that of their potentials, and spectra wouldn't show it as it stands. Members can differ in their site and coverage, and their own records have the known errors."], "members": [{"member": "NH3", "note": "1s of N in NH3 (which has no bond to the surface), bonded to 3 H; counted from free NH3's N bonded to 3 H", "r²SCAN": -1.33, "HSE06": -1.32, "PBEsol": -1.4}, {"member": "HNMe2", "note": "1s of N in HNMe2 (which has no bond to the surface), bonded to H and 2 C; counted from free HNMe2's N bonded to H and 2 C", "r²SCAN": -0.64, "HSE06": -0.63, "PBEsol": -0.66}, {"member": "NMe3", "note": "1s of N in NMe3 (which has no bond to the surface), bonded to 3 C; counted from free NMe3's N bonded to 3 C", "r²SCAN": -0.22, "HSE06": -0.22, "PBEsol": -0.24}], "agreement": {"margin": 0.1, "all methods": {"on_each_member's_sign": {"agree": 3, "disagree": 0}, "on_each_pair's_order": {"agree": 3, "disagree": 0}}, "HSE06 against r²SCAN": {"on_each_member's_sign": {"agree": 3, "disagree": 0}, "on_each_pair's_order": {"agree": 3, "disagree": 0}, "mean_difference": 0.00667, "mean_absolute_difference_as_percent_of_the_mean_size": 0.9, "mean_absolute_difference_in_changes_between_members_as_percent_of_their_mean_size": 0.9}, "PBEsol against r²SCAN": {"on_each_member's_sign": {"agree": 3, "disagree": 0}, "on_each_pair's_order": {"agree": 3, "disagree": 0}, "mean_difference": -0.0367, "mean_absolute_difference_as_percent_of_the_mean_size": 5.0, "mean_absolute_difference_in_changes_between_members_as_percent_of_their_mean_size": 4.5}}}, {"quantity": "C 1s binding energy from the clean face's vacuum level, in eV", "methods_and_checks": ["Plane-wave PAW DFT in VASP 6.6.1, as the difference of total energies with and without a core hole, corrected on a surface for the hole's periodic images. Each functional takes the same structure, which r²SCAN+rVV10 in our DFT code relaxed, mostly from a learned potential's proposal. Each element's binding energies are tied to one measured line, so the functionals' agreement on their size shows little, and it's their changes between members that test them. The runs have a frozen core, and on our test molecules r²SCAN's 2p shifts of Al, Si, P and S were on average 6 to 7% larger than all-electron PySCF's, by up to 0.6 eV, and some metals' were off by as large a share or more. A small shift whose initial- and final-state parts nearly cancel can be off by a larger one. A member with unlike atoms of an element gives the sort that its note names. Unless the quantity names an element, that atom can be of another element from one member to the next, as the one that binds comes first. Outside metals each face has its own zero, its vacuum level, so a change of binding energy between faces includes that of their potentials, and spectra wouldn't show it as it stands. Members can differ in their site and coverage, and their own records have the known errors."], "members": [{"member": "HNMe2", "note": "1s of C in HNMe2 (which has no bond to the surface), bonded to 3 H and N", "r²SCAN": 290.44, "HSE06": 290.46, "PBEsol": 290.38}, {"member": "NMe3", "note": "1s of C in NMe3 (which has no bond to the surface), bonded to 3 H and N", "r²SCAN": 290.68, "HSE06": 290.69, "PBEsol": 290.64}], "agreement": {"margin": 0.1, "all methods": {"on_each_member's_sign": {"agree": 2, "disagree": 0}, "on_each_pair's_order": {"agree": 1, "disagree": 0}}, "HSE06 against r²SCAN": {"on_each_member's_sign": {"agree": 2, "disagree": 0}, "on_each_pair's_order": {"agree": 1, "disagree": 0}, "mean_difference": 0.015, "mean_absolute_difference_as_percent_of_the_mean_size": 0.0, "mean_absolute_difference_in_changes_between_members_as_percent_of_their_mean_size": 4.2}, "PBEsol against r²SCAN": {"on_each_member's_sign": {"agree": 2, "disagree": 0}, "on_each_pair's_order": {"agree": 1, "disagree": 0}, "mean_difference": -0.05, "mean_absolute_difference_as_percent_of_the_mean_size": 0.0, "mean_absolute_difference_in_changes_between_members_as_percent_of_their_mean_size": 8.3}}}]}